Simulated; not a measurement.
{"formula": "BaSrZnGa", "space_group": "F-43m", "property": "optical response and colour of a metal", "method": {"name": "r²SCAN", "program": "dft", "known_error": "In our tests on 21 metals, its reflectance near 633 nm missed the measured one by 4 percentage points in the median, but by 19 to 28 in copper, TiN and AuAl₂, and in an earlier test by 38 in VN."}, "notes": ["The spectrum is that of independent particles, without local fields or spin–orbit coupling. The free electrons' damping isn't calculated, but taken as 0.1 eV. The transitions between bands are smeared by 0.1 eV, and their lifetimes, which would smooth peaks and dips, are left out.", "A reflectance is a flat surface's at normal incidence, and the colour is that of its mirror reflection in daylight. They and ε are means over polarisations. The film is free-standing and has that mean ε, and the sunlight is AM1.5G. The sphere is far smaller than the wavelength, and a value for a range is a mean over photon energy.", "The lowest plasmon is taken as the first energy at which ε₁ rises through zero with an ε₂ under 2, or under 5 if that zero is sharp. The strongest peak of energy loss can lie far higher. Over 8 eV ε₁ often grazes zero, so the plasmon can be many eV wide, and another zero could have counted. Its energy hasn't been tested against measurement."], "structure": {"cell": {"a": 7.968}, "sites": [["Ba", "4a", 0, 0, 0], ["Sr", "4b", 0.5, 0.5, 0.5], ["Zn", "4c", 0.25, 0.25, 0.25], ["Ga", "4d", 0.75, 0.75, 0.75]], "relaxed_in": "r²SCAN", "starting_structure": "a calculated one from the Alexandria database"}, "values": {"unscreened_plasma_energy_of_free_electrons_eV": 4.26, "lowest_plasmon_eV": 9.32, "interband_onset_eV": null, "reflectance_percent": {"450 nm": 66, "550 nm": 65, "633 nm": 61, "650 nm": 61}, "permittivity_at_633_nm": {"ε1": -7.2, "ε2": 17}, "interband_ε2": {"0.5 eV": 23, "0.75 eV": 53, "1 eV": 25, "1.25 eV": 21, "1.5 eV": 17, "2 eV": 16, "3 eV": 4.3, "5 eV": 4.4}, "plasmonic_quality_−ε1/ε2_at_633_nm": 0.43, "colour_CIELAB": {"L*": 84, "a*": -4, "b*": -2, "C*": 4}, "sunlight_absorbed_by_an_opaque_piece_percent": 36, "daylight_through_a_10_nm_film_percent": 29, "absorption_of_a_small_sphere_in_water_um2_per_um3": {"400 to 700 nm": 29, "700 to 1350 nm": 6.7}, "mean_interband_ε2_from_800_to_2500_nm": 30}, "ground_state": {"method": "r²SCAN", "program": "dft", "energy_above_hull_meV_per_atom": 78, "magnetic_order": "none"}, "notes_on_the_results": {"notes": ["The mean ε₁ first rises through zero at 3.88 eV, but with an ε₂ of 3.1 that is too damped to count as a plasmon. With such a loss a zero counts only if its width is under a fifth of its energy, and this one's width is 1.36 eV. The lowest zero that is sharp, or has little loss, is the plasmon at 9.32 eV.", "Up to 8 eV, the mean ε₂ of the transitions between bands has local peaks of 56 at 0.7 eV and 6.6 at 4.8 eV. It is already over 1 at 0.3 eV, the lowest energy that is looked at, so no onset is given. A clear window, in which it stays under 1 just above the plasmon, is looked for only where the plasmon lies under 5 eV.", "Between 0.5 and 5 eV, a small sphere of it in water absorbs with its most prominent peak at 3.45 eV, where its cross-section for each volume is 120 μm² per μm³ and ε is −2.8 + 2.9i. The sphere's plasmon needs ε₁ near −3.5 and a small ε₂."]}, "run_times": {"this_property": ["r²SCAN single point with independent-particle optics (4 atoms, 8×8×8 k-mesh, 68 bands, k·p interpolation between the k-points): 38 s on 4 vCPUs (Intel Xeon)."]}}